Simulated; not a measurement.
{"formula": "MnPt6In", "space_group": "P4/mmm", "property": "Bader charges", "method": {"name": "r²SCAN, with Bader's analysis of the density", "program": "our DFT code", "known_error": "In our tests on over 100 crystals, our DFT code's and VASP's mean charges of an element differed by 0.01 e in the median, and by about 0.3 e at most, in perchlorates, where our DFT code's match a calculation with all the electrons."}, "notes": ["Sites are numbered by element in the order of the structure's list, and are given only where an element's atoms differ by 0.05 e or more.", "A Bader charge is not an oxidation state: in a salt it's usually smaller, and in an alloy it also counts how the atoms share the space.", "Our own script averages the atoms' charges, and gives any maximum of the density on a bond between two like atoms of a non-metal or metalloid to those atoms.", "Electrons between the atoms, as in an electride, count as an atom's unless the density has a maximum there.", "The values leave out spin–orbit coupling.", "The remaining notes are on the crystal's structure and ground state.", "r²SCAN can give a metal moments that are too large, or that the real one lacks, and can choose the wrong order."], "structure": {"cell": {"a": 3.965, "c": 7.922}, "sites": [["Mn", "1a", 0, 0, 0], ["Pt", "1c", 0.5, 0.5, 0], ["Pt", "1d", 0.5, 0.5, 0.5], ["Pt", "4i", 0, 0.5, 0.2416], ["In", "1b", 0, 0, 0.5]], "relaxed_in": "r²SCAN", "starting_structure": "a calculated one from the Alexandria database"}, "values": {"mean_charges_e": {"Mn": 1.13, "Pt": -0.38, "In": 1.14}, "charges_of_unlike_sites_e": {"Pt1": -0.32, "Pt2": -0.43, "Pt3": -0.38}, "mean_basin_volumes_Å3": {"Mn": 9.6, "Pt": 17.0, "In": 12.7}}, "ground_state": {"method": "r²SCAN", "program": "our DFT code", "energy_above_hull_meV_per_atom": 5, "magnetic_order": "ferromagnetic"}, "run_times": {"this_property": ["Our DFT code, r²SCAN single point with Bader charges (8 atoms, 810 k-points, spin-polarised): 87 s on 4 vCPUs (AMD EPYC)."]}}